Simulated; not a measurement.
{"formula": "Ba3MgTiWO9", "space_group": "P6_3mc", "property": "large polarons", "method": {"name": "r²SCAN, by Fröhlich's model and Feynman's solution of it, from the band masses, the Born charges and the vibrations at Γ", "program": "dft", "known_error": "In our tests on six simple semiconductors and halides, the electrons' coupling lay within 20% of the value that follows from measurements in five (listed by Devreese, arXiv:cond-mat/0004497) and was half of it in CuCl (whose measured phonon we took from memory), and holes, edges of d or f bands and compounds of Pb, Bi or Po weren't tested."}, "notes": ["Spin–orbit coupling is left out. Where an edge is made of the levels of W, other than s levels, it can change that carrier's mass severalfold, and the other values change with the mass.", "Masses are in electron masses, at the polar phonons' energy from each band edge, and α is the Fröhlich coupling. The model leaves out short-range forces, which can trap a carrier whatever its α.", "Here k is in the reciprocal vectors of the cell that is given.", "The remaining notes are on the crystal's structure and ground state.", "In a wide-gap oxide of Ti, V, Nb, Ta, Mo or W, the gap in r²SCAN is typically 0 to 15% below the measured edge of absorption, by our tests."], "values": {"electron_frohlich_coupling": 3.55, "electron_polaron_binding_meV": 217, "electron_polaron_mass_m_e": 3.5, "hole_frohlich_coupling": 5.37, "hole_polaron_binding_meV": 339, "hole_polaron_mass_m_e": null, "mean_longitudinal_polar_phonon_meV": 58}, "structure": {"cell": {"a": 5.801, "c": 14.18}, "sites": [["Ba", "2a", 0, 0, 0], ["Ba", "2b", "1/3", "2/3", 0.146], ["Ba", "2b", "1/3", "2/3", 0.8379], ["Mg", "2a", 0, 0, 0.243], ["Ti", "2b", "1/3", "2/3", 0.6019], ["W", "2b", "1/3", "2/3", 0.4003], ["O", "6c", 0.1711, 0.8289, 0.6611], ["O", "6c", 0.1737, 0.8263, 0.331], ["O", "6c", 0.4825, 0.5175, 0.4907]], "relaxed_in": "r²SCAN", "starting_structure": "a calculated one from the Materials Project"}, "ground_state": {"method": "r²SCAN", "program": "dft", "energy_above_hull_meV_per_atom": 10, "magnetic_order": "none"}, "notes_on_the_results": {"notes": ["ε∞ is 4.14 and ε₀ is 20.4, and 1/ε∞ − 1/ε₀, as a mean over directions, is 0.192. The longitudinal polar modes that screen most lie between 20 and 96 meV. One mean stands for them only roughly.", "Electrons, at Γ: the conductivity mass is 1.6, and α uses ⟨√m⟩² = 1.3. Summed over the polar modes, α is 3.55, and with a mean phonon of 58 meV the length √(ħ/2mω) is 7.0 Å. The polaron is bound by 217 meV, and its mass is 3.5. Another valley at a point near k = (0.5, 0, 0.17), 0.14 eV further from the gap, is left out.", "Holes, at Γ: the conductivity mass is 3.5, and α uses ⟨√m⟩² = 3.1. Summed over the polar modes, α is 5.37, and with a mean phonon of 58 meV the length √(ħ/2mω) is 4.6 Å. The polaron is bound by 339 meV, and its mass is 16. So heavy a carrier, with so short a length, may really be a small polaron, which this model doesn't describe. The band is no ellipsoid, and by a rough estimate its warping could change the polaron's mass by over a fifth. So the polaron's mass counts as no value.", "Each band within 0.12 eV of an edge is calculated out to 0.4 Å⁻¹ from it, and interpolated smoothly between the calculated directions. The conductivity mass is from the carriers' mean squared speed in those bands, by Boltzmann's weights. Their kT is set to two fifths of the phonons' energy, so that a parabolic band's current would be carried at that energy.", "For the coupling and the range of masses, a band is taken as a parabola in each direction, which understates α and the polaron's mass where it flattens further out. Where it doesn't reach the phonons' energy, the parabola is fitted where it comes nearest to that, and is rough. In the coupling, a split-off band counts by its Boltzmann factor at 300 K, or is left out if it's over 0.04 eV away and flat in some direction. A polaron's mass is the conductivity mass times the factor that Feynman's whole solution gives for the ellipsoid that best fits its band."]}, "run_times": {"this_property": ["r²SCAN DFPT Γ-point phonons, permittivity and Born charges with their ground state (30 atoms, 32 k-points, further k-points of its own for the field's response): 2.8 min on 16 vCPUs (Intel Xeon).", "r²SCAN single point with band energies, 4 runs (30 atoms, 32 k-points): from 10 s (bands at 24 k-points) to 35 s (bands at 42 k-points) on 16 vCPUs, summing to 81 s.", "Together these used 66 vCPU-minutes."]}}